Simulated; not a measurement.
{"formula": "YZrSb", "space_group": "P4/nmm", "property": "magnetic ground state among collinear orders", "method": {"name": "r²SCAN+rVV10", "program": "dft", "known_error": "On metals with no moment on V to Ni or in an f shell in our tests, it told rightly whether a magnet has a net moment or is an antiferromagnet in 4 of 7, gave moments to 7 of 18 that have no magnetic order, and made weak magnets' moments several times too large. Its competing phases and elements may have used any of our builds. Put on one zero, their energies agreed within 0.13 meV per atom in nine of ten, but about one magnetic run in fifty ended in another state."}, "notes": ["The moments are spins alone, and a site's is that within a sphere whose radius is about 0.4 of its atom's shortest bond.", "The values with spin–orbit coupling rest on a further run, with no atom moved and the spins started along c. All the others leave it out."], "caution": "Some of these results are doubtful; see the notes after them.", "values": {"magnetic_order": "ferromagnetic", "kind_of_order_is_decided_in_this_method": false, "net_moment_μB_per_formula_unit": 0.51, "magnetisation_T": 0.079, "site_moments_μB": {"Y": 0.14, "Zr": 0.12}, "spin_polarisation_at_fermi_level_percent": -24, "with_spin_orbit": {"net_spin_moment_μB_per_formula_unit": 0.51}, "without_it_on_the_same_k_points": {"net_spin_moment_μB_per_formula_unit": 0.51}, "list_of_orders": [{"order": "parallel spins", "energy_meV_per_magnetic_atom": 0}, {"order": "no moments", "energy_meV_per_magnetic_atom": 5.1}]}, "structure": {"origin_choice": 2, "cell": {"a": 4.292, "c": 8.232}, "sites": [["Y", "2c", 0.25, 0.25, 0.3538], ["Zr", "2a", 0.75, 0.25, 0], ["Sb", "2c", 0.25, 0.25, 0.7382]], "relaxed_in": "r²SCAN+rVV10", "starting_structure": "a calculated one from the Open Quantum Materials Database"}, "ground_state": {"method": "r²SCAN+rVV10", "program": "dft", "energy_above_hull_meV_per_atom": 0}, "notes_on_the_results": {"notes": ["By their coarse meshes of k-points, the list's energies can be several meV off.", "The polarisation is averaged over about 0.1 eV, and is negative since it favours the minority spin.", "The magnetic order is undecided, since the lowest states are too close to rank with confidence. One of them has no moments, and the values are for another. DFT often gives a metal weak moments that the real one lacks, so this one's may not be real.", "No state is clearly lower than this one, of those found from seven collinear starts. The list's distances and energies, per Y or Zr atom, are from rougher runs with fewer k-points, on the structure relaxed from parallel spins. With the two compared states relaxed and with the full k-points, the best other state lies 2.9 meV per Y or Zr atom higher. One rougher run, whose opposed spins are slight within the atomic spheres, ended 3.5 meV per Y or Zr atom above parallel spins, and isn't counted among the other states."]}}